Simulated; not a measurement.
{"formula": "Ca2LaAu3", "space_group": "Cmmm", "property": "plasma frequency and Fermi velocity", "method": {"name": "r²SCAN", "program": "The DFT code and BoltzTraP2 26.3.1", "known_error": "In our tests on 28 metals, its plasma frequencies missed the measured ones by 13% in the median and were mostly too high, most of all in the magnets Fe and FeSn, at 1.7 and 2.6 times the measured."}, "notes": ["BoltzTraP2 interpolated the bands from 1519 irreducible k-points. The sums over the Fermi surface are at 300 K, without spin–orbit coupling. The plasma frequency is Drude's, unscreened. All electrons are taken to have one mean free path λ, which isn't calculated. Correlations that make electrons heavier are left out."], "structure": {"cell": {"a": 5.185, "b": 15.549, "c": 3.665}, "sites": [["Ca", "4i", 0, 0.3298, 0], ["La", "2a", 0, 0, 0], ["Au", "2c", 0.5, 0, 0.5], ["Au", "4j", 0, 0.1661, 0.5]], "relaxed_in": "r²SCAN", "starting_structure": "a calculated one from the Alexandria database"}, "values": {"plasma_frequency_eV": 4.87, "rms_fermi_velocity_1e5_m_per_s": 6.24, "resistivity_times_mean_free_path_1e-16_ohm_m2": 13.8, "lowest_plasma_frequency_eV": 4.05, "highest_plasma_frequency_eV": 5.35, "resistivity_times_mean_free_path_along_best_axis_1e-16_ohm_m2": 12.1, "resistivity_times_mean_free_path_along_worst_axis_1e-16_ohm_m2": 19.0}, "ground_state": {"method": "r²SCAN", "program": "dft", "energy_above_hull_meV_per_atom": 36, "magnetic_order": "none"}, "notes_on_the_results": {"notes": ["The plasma frequency is 5.35 eV along c, 5.10 along a and 4.05 along b, with a root mean square of 4.87. On their own k-mesh, these sums have 0.57 states per eV and atom at the Fermi level.", "The resistivity times λ is 12.1 × 10⁻¹⁶ Ω m² along a, 12.2 along c and 19.0 along b, with a harmonic mean of 13.8."]}, "run_times": {"this_property": ["r²SCAN single point with band energies (6 atoms, 288 k-points, bands at 100 k-points): 22 s on 4 vCPUs (AMD EPYC).", "r²SCAN single point with band energies, 6 runs (6 atoms, 288 k-points): from 9 s (bands at 320 k-points) to 21 s (bands at 1,519 k-points) on 16 vCPUs (AMD EPYC), summing to 76 s.", "BoltzTraP2, band interpolation and Boltzmann transport, 4 runs (6 atoms, 5 bands): from 7 s (100 irreducible k-points) to 14 s (1,519 irreducible k-points) on 4 vCPUs (Intel Xeon), summing to 37 s.", "Together these used 24 vCPU-minutes."]}}